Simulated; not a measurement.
{"formula": "BiCrAsO6", "space_group": "C2", "property": "orbital make-up of the electronic states", "method": {"name": "r²SCAN+U (U = 1 eV on Cr), with Löwdin's projections of the states", "program": "our DFT code", "known_error": "In our tests on eleven compounds of Cr to Ni, VASP's U, which acts on other orbitals than our DFT code's, gave the d states 1 to 9 points more of the valence edge, in one made the lowest empty state another band's, and moved the d states' centre up by up to 0.4 eV and the anion's p down by up to 0.6 in the five where those were compared, while another choice of orbitals often changes a share by 10 to 60% of itself."}, "notes": ["Our DFT code projects the states on free atoms' orbitals, made orthogonal by Löwdin's method, and our own script averages over energy, so counts and shares are approximate.", "A shell's centre is the mean energy of the middle 80% of its filled states, over all its element's atoms, and its marks are the means around their 10% and 90% points. Its count includes its share of the bonds, so a formally empty shell has one too.", "What a shell has below the lowest energy that is counted, as in the 2s bands of N, O and F, is left out, so its count can be short.", "Energies are from the valence-band top, and states are counted down to −12 eV, or −17 for Bi 6s and As 4s. A shell may have gaps between its marks, so its centre is a mean and needn't be a level. Weight in a distant band can pull a mark far out, and the centre too.", "The U lowers the filled states of the shell that it acts on and raises the empty ones, so these figures depend on its size.", "The shares of the highest filled and the lowest empty state are means over any states that are degenerate with them. Those within 0.3 eV can differ, since a flatter band nearby can outweigh that state.", "The rest of the states lies in shells that aren't named, such as most elements' outer s, or in no orbital, as between the atoms. Most metals' empty p shells aren't projected on, so their neighbours' counts and shares take in part of that weight.", "These states are calculated without spin–orbit coupling, which would split Bi 6p.", "The remaining notes are on the crystal's structure and ground state.", "r²SCAN+U can choose the wrong magnetic order, or give one to a crystal that really has none."], "caution": "The crystal's structure or ground state is in some doubt; see the notes after the results.", "structure": {"cell": {"a": 5.029, "b": 8.532, "c": 4.974, "beta": 91.23}, "sites": [["Bi", "2a", 0, 0, 0], ["Cr", "2b", 0, 0.6654, 0.5], ["As", "2b", 0, 0.3236, 0.5], ["O", "4c", 0.1253, 0.4847, 0.705], ["O", "4c", 0.1793, 0.1814, 0.7114], ["O", "4c", 0.2002, 0.7993, 0.7089]], "relaxed_in": "r²SCAN+U (U = 1 eV on Cr)", "starting_structure": "a calculated one from the Alexandria database"}, "values": {"filled_shells": {"Bi 6s": {"electrons_per_atom": 1.8, "centre_eV": -8.44, "lower_mark_eV": -10.8, "upper_mark_eV": -1.0}, "Bi 6p": {"electrons_per_atom": 1.2, "centre_eV": -4.52, "lower_mark_eV": -7.1, "upper_mark_eV": -2.2}, "Cr 3d": {"electrons_per_atom": 3.9, "centre_eV": -3.11, "lower_mark_eV": -6.1, "upper_mark_eV": -0.5}, "As 4s": {"electrons_per_atom": 0.7, "centre_eV": -9.75, "lower_mark_eV": -11.0, "upper_mark_eV": -6.3}, "As 4p": {"electrons_per_atom": 1.1, "centre_eV": -6.06, "lower_mark_eV": -6.8, "upper_mark_eV": -3.5}, "O 2p": {"electrons_per_atom": 4.9, "centre_eV": -3.42, "lower_mark_eV": -6.8, "upper_mark_eV": -1.2}}, "shares_within_0.3_eV_of_the_valence_band_top_percent": {"O 2p": 58, "Cr 3d": 30, "Bi 6s": 7, "Bi 6p": 1, "As 4p": 1, "the rest": 3}, "shares_within_0.3_eV_of_the_conduction_band_bottom_percent": {"Cr 3d": 60, "O 2p": 33, "Bi 6p": 2, "Bi 6s": 1, "As 4p": 1, "As 4s": 1, "the rest": 3}, "shares_of_the_highest_filled_state_percent": {"O 2p": 77, "Bi 6s": 17, "As 4p": 1, "Cr 3d": 1, "the rest": 3}, "shares_of_the_lowest_empty_state_percent": {"Cr 3d": 63, "O 2p": 29, "Bi 6p": 4, "As 4p": 1, "As 4s": 1, "the rest": 3}}, "ground_state": {"method": "r²SCAN+U", "program": "our DFT code", "energy_above_hull_meV_per_atom": 42, "magnetic_order": "antiferromagnetic"}, "notes_on_the_results": {"notes": ["The remaining notes are on the crystal's structure and ground state.", "The electrons with a U may settle in several states, and this is the lowest that a search found in this cell.", "In our tests on oxides of tetravalent or pentavalent Cr, so narrow a gap in r²SCAN with a U was typically a quarter of HSE06's. So it may be several times too narrow, though the only one that we could set against measurement was too wide."]}, "run_times": {"this_property": ["Our DFT code, r²SCAN+U single point with density of states (18 atoms, 144 k-points, 847-point k-mesh for the density of states, spin-polarised): 2.0 min on 16 vCPUs (AMD EPYC)."]}}